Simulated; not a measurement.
{"formula": "MgPtCu2", "space_group": "I-4m2", "property": "optical response and colour of a metal", "method": {"name": "r²SCAN", "program": "dft", "known_error": "In our tests on 21 metals, its reflectance near 633 nm missed the measured one by 4 percentage points in the median, but by 19 to 28 in copper, TiN and AuAl₂, and in an earlier test by 38 in VN."}, "notes": ["The spectrum is that of independent particles, without local fields or spin–orbit coupling. The free electrons' damping isn't calculated, but taken as 0.1 eV. The transitions between bands are smeared by 0.1 eV, and their lifetimes, which would smooth peaks and dips, are left out.", "A reflectance is a flat surface's at normal incidence, and the colour is that of its mirror reflection in daylight. They and ε are means over polarisations. The film is free-standing and has that mean ε, and the sunlight is AM1.5G. The sphere is far smaller than the wavelength, and a value for a range is a mean over photon energy.", "r²SCAN puts the filled d bands of Cu too high, so any transitions from them begin too low, in a true metal by some tenths of an eV.", "The lowest plasmon is taken as the first energy at which ε₁ rises through zero with an ε₂ under 2, or under 5 if that zero is sharp. The strongest peak of energy loss can lie far higher. Over 8 eV ε₁ often grazes zero, so the plasmon can be many eV wide, and another zero could have counted. Its energy hasn't been tested against measurement."], "structure": {"cell": {"a": 3.812, "c": 7.522}, "sites": [["Mg", "2a", 0, 0, 0], ["Pt", "2c", 0, 0.5, 0.25], ["Cu", "2b", 0, 0, 0.5], ["Cu", "2d", 0, 0.5, 0.75]], "relaxed_in": "r²SCAN", "starting_structure": "a calculated one from the Alexandria database"}, "values": {"unscreened_plasma_energy_of_free_electrons_eV": 6.82, "least_unscreened_plasma_energy_over_polarisations_eV": 6.18, "polarisation_of_plasmon_and_onset": "along c", "lowest_plasmon_eV": 14.39, "interband_onset_eV": null, "reflectance_percent": {"450 nm": 56, "550 nm": 63, "633 nm": 66, "650 nm": 66}, "permittivity_at_633_nm": {"ε1": -10, "ε2": 17}, "interband_ε2": {"0.5 eV": 10, "0.75 eV": 24, "1 eV": 38, "1.25 eV": 26, "1.5 eV": 18, "2 eV": 16, "3 eV": 8.9, "5 eV": 5.8}, "plasmonic_quality_−ε1/ε2_at_633_nm": 0.59, "colour_CIELAB": {"L*": 83, "a*": 0, "b*": 6, "C*": 6}, "sunlight_absorbed_by_an_opaque_piece_percent": 31, "daylight_through_a_10_nm_film_percent": 28, "width_of_hyperbolic_range_eV": 0.0, "absorption_of_a_small_sphere_in_water_um2_per_um3": {"400 to 700 nm": 21, "700 to 1350 nm": 4.2}, "mean_interband_ε2_from_800_to_2500_nm": 25}, "ground_state": {"method": "r²SCAN", "program": "dft", "energy_above_hull_meV_per_atom": 89, "magnetic_order": "none"}, "notes_on_the_results": {"notes": ["The free electrons' plasma energy is 6.82 eV (6.2 across c and 7.9 along c). The plasmon is given for light polarised along c, where the crystal conducts best. That polarisation's ε₁ first rises through zero at 9.74 eV, but with an ε₂ of 2.1 that is too damped to count as a plasmon. With such a loss a zero counts only if its width is under a fifth of its energy, and this one's width is 7.85 eV. The lowest zero that is sharp, or has little loss, is the plasmon at 14.39 eV.", "Up to 8 eV, the mean ε₂ of the transitions between bands has a local peak of 39 at 1.0 eV. For light polarised along c, the ε₂ of the transitions between bands is already over 1 at 0.3 eV, the lowest energy that is looked at, so no onset is given. A clear window, in which it stays under 1 just above the plasmon, is looked for only where the plasmon lies under 5 eV.", "At 633 nm, depending on the polarisation, it reflects 64% across c and 71% along c, a contrast of 7 points.", "The absorption of a small sphere of it in water has no strong, clear peak between 0.5 and 5 eV, but rises to 76 μm² per μm³ by 5 eV. The sphere's plasmon needs ε₁ near −3.5 and a small ε₂."]}, "run_times": {"this_property": ["r²SCAN single point with independent-particle optics (4 atoms, 1,024 k-points, 57 bands, k·p interpolation between the k-points): 73 s on 4 vCPUs (Intel Xeon)."]}}